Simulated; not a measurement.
{"property": "hyperfine couplings of a paramagnetic defect, as ESR and ENDOR would see them", "host": "wurtzite GaN", "formula": "GaN", "defect": "an interstitial Rh", "symbol": "Rh_i", "charge": 0, "spin_S": "1/2", "method": "Every coupling is calculated by DFT, and not measured, in the plane-wave PAW program VASP 6.6.1 (a patched build), with the tensors as in Szász, Hornos, Marsman and Gali (Phys. Rev. B 88, 075202). Each is under its method's name: the screened hybrid HSE06; DD-PBE0, an unscreened hybrid with a share of 1/ε∞ = 0.184 of exact exchange (with ε∞ from r²SCAN in our DFT code); the meta-GGA r²SCAN; or the GGA PBEsol. With less exact exchange a trapped carrier tends to spread further. The cell has 156 sites, on r²SCAN's lattice from our DFT code, with one mean-value k-point, a cutoff of 405 eV and the PAW files Ga_d_GW, N and Rh_sv_GW. The starting structure and the spin came from an earlier search over sites, shapes and spins, in r²SCAN and HSE06 in our DFT code. HSE06 relaxed it at that spin, aiming at forces under 0.05 eV/Å. Each method was then made self-consistent at that one structure and spin, from HSE06's orbitals. To show the one k-point's error, which is probably smaller in the hybrids, PBEsol was also run on a 2×2×2 Monkhorst–Pack mesh. The contact term includes VASP's perturbative term for the core's polarisation at N and Rh, which VASP finds with a GGA's potential in every method. It leaves out the frozen core's polarisation at Ga. The calculation is scalar-relativistic, with no spin–orbit coupling, and so has no g shift and no orbital term. It has no vibrations either. Nuclear spins, moments and abundances are from EasySpin's table, after Stone (IAEA INDC(NDS)-0658 and 0650).", "lab_check": "For transition-metal guests' own nuclei, the method missed its check against 28 measured couplings: HSE06's median error in a coupling's size was 39%, with 8 within 30%. DD-PBE0's was 39%, r²SCAN's 51% and PBEsol's 48%. Even the 16 d³ and d⁵ ions of V to Fe, which have little orbital moment, were all too small in size in HSE06, by 30 to 57%. The 5 d⁷ and d⁸ ions of Co, Ni and Cu, whose orbital term is left out, were all too large, by 15 to 216%. For nuclei other than transition-metal guests' own, the method passed its check against 73 measured couplings of 45 centres: HSE06's median error in a coupling's size was 7%, with 65 within 30%. DD-PBE0's was 7%, r²SCAN's 10% and PBEsol's 19%. HSE06's median error in 16 measured quadrupole couplings' sizes was 8%, and 58 of 71 centres had the point group of their source's model. Signs weren't checked, and many of the measured values were read from abstracts or from others' tables. Another 8 measured centres have no finished calculation.", "known_error": "In tests in HSE06 on a few centres, the largest coupling of the atom with the most spin changed by up to 7% in a cell twice as large (5 centres, in SiC, AlN, Si₃N₄ and HfO₂), by up to 3% with a higher cutoff and finer grids (9 centres), and by under 1% when relaxed further (10). In the first two of those tests, weaker couplings changed by up to 11% and 6%. All of those were at the Γ point. For five more centres in smaller cells of InGaZnO₄, In₂O₃ and ZnO, three of them at a mean-value point, the higher cutoff and finer grids changed none by over 4%. In narrower gaps the spin reaches further, and the errors are larger: for Se⁺ in Si, in PBEsol, 512 sites on a mesh changed the nearest Si's coupling by about 20%, and a weaker one by over a factor of two. Each PAW file was tested on a few small radicals or free ions, against all-electron X2C in PySCF in the same functional, with the coupling's operator by our own code. Each isotope below has VASP's error in a for the worst test with s-like spin, and for the worst with pure p or d spin, whose a comes from polarisation alone, where there was such a test. Those errors are percentages of the all-electron HSE06 value, and a positive one lies on the side away from zero. With p or d spin, much of r²SCAN's and PBEsol's difference from HSE06 in a is this error in the core's treatment, so b and the atoms' spins compare the functionals more fairly. The field gradients weren't tested in that way. Quadrupole couplings of B, Zn, Ga, Ge and In may be somewhat off. Searching 47 defects again, with three times the random moves, found a state that was over 0.1 eV lower at 5 of their 154 stable charges (3%), all in oxides.", "definitions": "Couplings are for H = S·A·I, with the state's whole spin S, and include the sign of the isotope's magnetic moment. The isotropic part a is the contact term. The axial part b is half of the dipolar principal value of largest size, so an axial tensor has a + 2b along its axis and a − b across it. At g = 2, 28.0 MHz splits a line by 1 mT. Vzz is the electric field gradient's principal value of largest size, and η is |Vxx − Vyy|/|Vzz|. In the methods other than HSE06, b and Vzz are from the principal values whose axes lie nearest to HSE06's. An atom's spin is the net spin, in electrons, of all the space that is nearer to it than to any other atom, so a vacancy's is shared among its neighbours. The parts by angular momentum are those within its PAW sphere, which misses much of a diffuse orbital and can take in some of a neighbour's. Places are in Å from the defect's middle. They and the axes are in the Cartesian frame of the primitive cell below. A small v is a vacancy.", "notes": ["Spin lies in the d shell of Rh. Except in high-spin d⁵ and octahedral d³, the missing orbital term can change its couplings by up to a factor of three, or even their sign."], "structure_in_HSE06": {"in_words": "One Rh lies between the sites, with 3 N at 1.92 to 2.29 Å and 5 Ga at 2.21 to 2.62 Å. Of the host's other atoms, these have drawn apart: Ga–N from 1.95 to 2.99 Å.", "atoms_as_element_x_y_z_spin": ["Rh 0.00 0.00 0.00 0.60", "N 0.61 -1.82 -0.01 0.25", "N -1.50 1.48 0.19 0.02", "Ga -1.85 -0.53 1.08 0.00", "N 1.83 1.37 0.20 0.07", "Ga 2.00 -0.59 0.97 0.00", "Ga 0.20 -1.54 -1.90 0.00", "Ga 0.17 2.31 0.93 0.00", "Ga -1.43 1.29 -1.78 0.00"]}, "spin_on_all_atoms_by_element": {"HSE06": {"Ga": 0.03, "N": 0.37, "Rh": 0.6}, "DD-PBE0": {"Ga": 0.03, "N": 0.39, "Rh": 0.58}, "r²SCAN": {"Ga": 0.03, "N": 0.41, "Rh": 0.56}, "PBEsol": {"Ga": 0.06, "N": 0.44, "Rh": 0.51}, "PBEsol on the mesh": {"Ga": 0.06, "N": 0.44, "Rh": 0.51}}, "isotopes": {"¹⁰³Rh": {"I": "1/2", "γ/2π_MHz/T": -1.348, "natural_abundance_percent": 100.0, "tests_on_radicals": {"with pure d spin": {"all_electron_a_in_HSE06_MHz": 95.3, "VASP's_error_percent": {"HSE06": 2, "r²SCAN": 7, "PBEsol": 1}}}}, "⁶⁹Ga": {"I": "3/2", "γ/2π_MHz/T": 10.248, "Q_barn": 0.171, "natural_abundance_percent": 60.108, "tests_on_radicals": {"with s-like spin": {"all_electron_a_in_HSE06_MHz": 1783, "VASP's_error_percent": {"HSE06": -1, "r²SCAN": -3, "PBEsol": 0}}, "with pure p spin": {"all_electron_a_in_HSE06_MHz": -310, "VASP's_error_percent": {"HSE06": 22, "r²SCAN": 31, "PBEsol": 5}}, "VASP's_error_in_b_in_HSE06_percent": -2}}, "¹⁴N": {"I": "1", "γ/2π_MHz/T": 3.078, "Q_barn": 0.02044, "natural_abundance_percent": 99.632, "tests_on_radicals": {"with s-like spin": {"all_electron_a_in_HSE06_MHz": 127, "VASP's_error_percent": {"HSE06": 2, "r²SCAN": 13, "PBEsol": 5}}, "with pure p spin": {"all_electron_a_in_HSE06_MHz": 26.2, "VASP's_error_percent": {"HSE06": 6, "r²SCAN": 67, "PBEsol": 22}}, "VASP's_error_in_b_in_HSE06_percent": 3}}}, "about_the_shells": "No symmetry was imposed on the runs. The approximate point group has those of the crystal's operations that keep the nearby atoms within 0.07 Å (0.2 Å in a flexible network, if its bonds match), and the main spins and their couplings within 15%, in HSE06 or on a mesh if one was run. Spins and tensors are averaged over it, since the supercell and its k-point often have less symmetry than the defect. Where they split like nuclei by more than that, the group found is too low. A shell is the nuclei of one element that lie about as far from the defect's middle and whose principal values match within about 5% of the largest, by symmetry or by chance. Its values are their mean, and its place, neighbours and axis are those of one of them. Only the defect's own atoms, those with the most spin and the most strongly coupled are given, and none that lies nearly as close to the defect's image in the next cell. The values are for one frozen structure, whose spin can be gathered on fewer atoms than ESR finds. A real centre that hops or tunnels between like distortions shows their average, and one on another of the host's sites may differ.", "approximate_point_group": "C1", "shells": [{"nucleus": "¹⁰³Rh", "count": 1, "role": "the defect's own and the one with the most spin in HSE06", "place_Å": "0.00 0.00 0.00", "neighbours": "3 N at 1.92 to 2.29 Å and 5 Ga at 2.21 to 2.62 Å", "spin_on_each_atom": {"HSE06": 0.604, "DD-PBE0": 0.583, "r²SCAN": 0.559, "PBEsol": 0.506, "PBEsol on the mesh": 0.507}, "spin_in_its_sphere_in_HSE06": {"s": 0.003, "p": 0.006, "d": 0.58, "f": 0.001}, "isotropic_a_MHz": {"HSE06": 38.9, "DD-PBE0": 36.5, "r²SCAN": 45.9, "PBEsol": 22.4, "PBEsol on the mesh": 22.2}, "core's_part_of_a_in_HSE06_MHz": 11.5, "axial_b_MHz": {"HSE06": 19.8, "DD-PBE0": 19.3, "r²SCAN": 17.5, "PBEsol": 17.6, "PBEsol on the mesh": 17.6}, "principal_values_in_HSE06_MHz": [78.5, 21.9, 16.2], "axis_of_b_in_HSE06": "0.09 -0.23 0.97"}, {"nucleus": "⁶⁹Ga", "count": 1, "place_Å": "2.00 -0.59 0.98", "from_the_nearest_atom_with_the_most_spin_Å": 2.3, "neighbours": "4 N at 1.89 to 2.12 Å and 1 Rh at 2.30 Å", "spin_on_each_atom": {"HSE06": -0.001, "DD-PBE0": 0.001, "r²SCAN": 0.0, "PBEsol": 0.005, "PBEsol on the mesh": 0.005}, "spin_in_its_sphere_in_HSE06": {"s": -0.004, "p": -0.004, "d": 0.005}, "isotropic_a_MHz": {"HSE06": -70.8, "DD-PBE0": -64.3, "r²SCAN": -61.5, "PBEsol": -42.2, "PBEsol on the mesh": -41.9}, "axial_b_MHz": {"HSE06": 5.09, "DD-PBE0": 4.91, "r²SCAN": 4.53, "PBEsol": 4.06, "PBEsol on the mesh": 4.06}, "principal_values_in_HSE06_MHz": [-78.0, -73.7, -60.6], "axis_of_b_in_HSE06": "-0.08 0.96 -0.25", "quadrupole_coupling_eQVzz/h_MHz": {"HSE06": 41.6, "DD-PBE0": 41.6, "r²SCAN": 41.5, "PBEsol": 41.3, "PBEsol on the mesh": 41.2}, "η_in_HSE06": 0.62}, {"nucleus": "⁶⁹Ga", "count": 1, "place_Å": "3.39 2.25 0.86", "from_the_nearest_atom_with_the_most_spin_Å": 4.16, "neighbours": "4 N at 1.91 to 1.95 Å", "spin_on_each_atom": {"HSE06": 0.009, "DD-PBE0": 0.009, "r²SCAN": 0.01, "PBEsol": 0.01, "PBEsol on the mesh": 0.01}, "spin_in_its_sphere_in_HSE06": {"s": 0.004, "p": 0.006, "d": 0.002}, "isotropic_a_MHz": {"HSE06": 65.9, "DD-PBE0": 66.4, "r²SCAN": 69.9, "PBEsol": 67.7, "PBEsol on the mesh": 67.7}, "axial_b_MHz": {"HSE06": 5.01, "DD-PBE0": 5.1, "r²SCAN": 5.24, "PBEsol": 5.27, "PBEsol on the mesh": 5.29}, "principal_values_in_HSE06_MHz": [75.9, 60.9, 60.9], "axis_of_b_in_HSE06": "0.68 0.57 0.46", "quadrupole_coupling_eQVzz/h_MHz": {"HSE06": -4.11, "DD-PBE0": -4.15, "r²SCAN": -4.03, "PBEsol": -4.27, "PBEsol on the mesh": -4.28}, "η_in_HSE06": 0.46}, {"nucleus": "⁶⁹Ga", "count": 1, "place_Å": "-1.85 -0.53 1.08", "from_the_nearest_atom_with_the_most_spin_Å": 2.21, "neighbours": "3 N at 1.87 to 2.23 Å and 1 Rh at 2.21 Å", "spin_on_each_atom": {"HSE06": 0.004, "DD-PBE0": 0.005, "r²SCAN": 0.006, "PBEsol": 0.008, "PBEsol on the mesh": 0.008}, "spin_in_its_sphere_in_HSE06": {"s": 0.003, "d": 0.001}, "isotropic_a_MHz": {"HSE06": 59.6, "DD-PBE0": 59.7, "r²SCAN": 65.6, "PBEsol": 61.4, "PBEsol on the mesh": 59.1}, "axial_b_MHz": {"HSE06": 4.54, "DD-PBE0": 4.35, "r²SCAN": 3.84, "PBEsol": 3.81, "PBEsol on the mesh": 3.87}, "principal_values_in_HSE06_MHz": [68.7, 57.2, 52.8], "axis_of_b_in_HSE06": "-0.46 -0.54 0.71", "quadrupole_coupling_eQVzz/h_MHz": {"HSE06": 77.7, "DD-PBE0": 77.4, "r²SCAN": 76.4, "PBEsol": 75.9, "PBEsol on the mesh": 76.0}, "η_in_HSE06": 0.13}, {"nucleus": "⁶⁹Ga", "count": 1, "place_Å": "0.21 -3.41 0.86", "from_the_nearest_atom_with_the_most_spin_Å": 3.52, "neighbours": "4 N at 1.85 to 1.95 Å", "spin_on_each_atom": {"HSE06": 0.011, "DD-PBE0": 0.012, "r²SCAN": 0.012, "PBEsol": 0.015, "PBEsol on the mesh": 0.015}, "spin_in_its_sphere_in_HSE06": {"s": 0.003, "p": 0.006, "d": 0.004}, "isotropic_a_MHz": {"HSE06": 52.7, "DD-PBE0": 55.0, "r²SCAN": 52.1, "PBEsol": 62.2, "PBEsol on the mesh": 67.1}, "axial_b_MHz": {"HSE06": 6.3, "DD-PBE0": 6.48, "r²SCAN": 6.52, "PBEsol": 6.86, "PBEsol on the mesh": 6.78}, "principal_values_in_HSE06_MHz": [65.3, 47.0, 45.8], "axis_of_b_in_HSE06": "-0.26 0.83 -0.49", "quadrupole_coupling_eQVzz/h_MHz": {"HSE06": -16.8, "DD-PBE0": -16.5, "r²SCAN": -16.0, "PBEsol": -15.6, "PBEsol on the mesh": -15.5}, "η_in_HSE06": 0.1}, {"nucleus": "⁶⁹Ga", "count": 1, "place_Å": "0.17 2.31 0.93", "from_the_nearest_atom_with_the_most_spin_Å": 2.5, "neighbours": "4 N at 1.91 to 2.04 Å and 1 Rh at 2.50 Å", "spin_on_each_atom": {"HSE06": 0.003, "DD-PBE0": 0.004, "r²SCAN": 0.004, "PBEsol": 0.007, "PBEsol on the mesh": 0.006}, "spin_in_its_sphere_in_HSE06": {"s": -0.002, "p": -0.001, "d": 0.004}, "isotropic_a_MHz": {"HSE06": -46.0, "DD-PBE0": -42.5, "r²SCAN": -40.9, "PBEsol": -26.7, "PBEsol on the mesh": -26.8}, "axial_b_MHz": {"HSE06": 4.14, "DD-PBE0": 4.07, "r²SCAN": 3.95, "PBEsol": 3.68, "PBEsol on the mesh": 3.61}, "principal_values_in_HSE06_MHz": [-51.1, -49.2, -37.7], "axis_of_b_in_HSE06": "0.77 0.62 0.17", "quadrupole_coupling_eQVzz/h_MHz": {"HSE06": -20.0, "DD-PBE0": -20.0, "r²SCAN": -19.8, "PBEsol": -20.0, "PBEsol on the mesh": -20.0}, "η_in_HSE06": 0.8}, {"nucleus": "¹⁴N", "count": 1, "place_Å": "0.61 -1.82 -0.01", "from_the_nearest_atom_with_the_most_spin_Å": 1.92, "neighbours": "3 Ga at 1.85 to 2.10 Å and 1 Rh at 1.92 Å", "spin_on_each_atom": {"HSE06": 0.248, "DD-PBE0": 0.251, "r²SCAN": 0.261, "PBEsol": 0.258, "PBEsol on the mesh": 0.256}, "spin_in_its_sphere_in_HSE06": {"s": 0.007, "p": 0.168}, "isotropic_a_MHz": {"HSE06": 9.96, "DD-PBE0": 9.05, "r²SCAN": 18.2, "PBEsol": 7.96, "PBEsol on the mesh": 8.14}, "core's_part_of_a_in_HSE06_MHz": -13.0, "axial_b_MHz": {"HSE06": 12.8, "DD-PBE0": 12.9, "r²SCAN": 13.4, "PBEsol": 12.5, "PBEsol on the mesh": 12.4}, "principal_values_in_HSE06_MHz": [35.6, -3.02, -2.68], "axis_of_b_in_HSE06": "1.00 0.08 -0.04", "quadrupole_coupling_eQVzz/h_MHz": {"HSE06": -1.01, "DD-PBE0": -1.02, "r²SCAN": -0.99, "PBEsol": -0.96, "PBEsol on the mesh": -0.95}, "η_in_HSE06": 0.97}, {"nucleus": "¹⁴N", "count": 1, "place_Å": "1.83 1.37 0.20", "from_the_nearest_atom_with_the_most_spin_Å": 2.29, "neighbours": "4 Ga at 1.91 to 2.12 Å and 1 Rh at 2.29 Å", "spin_on_each_atom": {"HSE06": 0.066, "DD-PBE0": 0.067, "r²SCAN": 0.07, "PBEsol": 0.073, "PBEsol on the mesh": 0.073}, "spin_in_its_sphere_in_HSE06": {"s": 0.005, "p": 0.043}, "isotropic_a_MHz": {"HSE06": 13.4, "DD-PBE0": 12.8, "r²SCAN": 15.0, "PBEsol": 10.7, "PBEsol on the mesh": 10.9}, "core's_part_of_a_in_HSE06_MHz": -3.15, "axial_b_MHz": {"HSE06": 3.58, "DD-PBE0": 3.62, "r²SCAN": 3.72, "PBEsol": 3.61, "PBEsol on the mesh": 3.64}, "principal_values_in_HSE06_MHz": [20.5, 9.83, 9.74], "axis_of_b_in_HSE06": "0.99 -0.09 -0.11", "quadrupole_coupling_eQVzz/h_MHz": {"HSE06": 0.93, "DD-PBE0": 0.95, "r²SCAN": 0.92, "PBEsol": 0.97, "PBEsol on the mesh": 0.99}, "η_in_HSE06": 0.61}], "agreement_between_methods": {"about": "Each is against HSE06. The overlap is 1 − Σ|s − s′|/Σ(|s| + |s′|) over all atoms, and is 1 where their spins are the same. The counts and the mean are over the shells above that have a principal value of 5 MHz or more in HSE06, and the mean is of the changes' sizes, in the principal value whose axis lies nearest to that of HSE06's largest.", "DD-PBE0": {"overlap_of_the_atoms'_spins": 0.98, "shells_with_the_same_sign_of_a": "8 of 8", "same_strongest_shell": false, "mean_change_in_the_largest_principal_value_percent": 4}, "r²SCAN": {"overlap_of_the_atoms'_spins": 0.96, "shells_with_the_same_sign_of_a": "8 of 8", "same_strongest_shell": true, "mean_change_in_the_largest_principal_value_percent": 10}, "PBEsol": {"overlap_of_the_atoms'_spins": 0.91, "shells_with_the_same_sign_of_a": "8 of 8", "same_strongest_shell": false, "mean_change_in_the_largest_principal_value_percent": 19}}, "host_crystal": {"space_group": "P6_3mc", "primitive_cell_Å": ["3.1839 0.0000 0.0000", "-1.5920 2.7574 0.0000", "0.0000 0.0000 5.1846"], "supercell_matrix": [[3, -1, 1], [-2, -3, 2], [1, -2, -2]], "nearest_image_Å": 12.6}, "run_times": ["a rough start in PBEsol or PBEsol+U, an HSE06 relaxation, and the couplings in HSE06 and then in the three other methods, and in PBEsol on a mesh, in VASP (157 atoms): 24,185 s on 32 vCPUs (Intel Xeon)."]}